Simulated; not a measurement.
{"formula": "MoMn8Ru3", "space_group": "P3m1", "property": "plasma frequency and Fermi velocity", "method": {"name": "r²SCAN", "program": "The DFT code and BoltzTraP2 26.3.1", "known_error": "In our tests on 28 metals, its plasma frequencies missed the measured ones by 13% in the median and were mostly too high, most of all in the magnets Fe and FeSn, at 1.7 and 2.6 times the measured."}, "notes": ["BoltzTraP2 interpolated the bands from 3724 irreducible k-points. The sums over the Fermi surface are at 300 K, without spin–orbit coupling, averaged over magnetic domains. The plasma frequency is Drude's, unscreened. All electrons are taken to have one mean free path λ, which isn't calculated. Correlations that make electrons heavier are left out.", "These are the figures of the magnetic order that is given, and can change much with that order.", "The remaining notes are on the crystal's structure and ground state.", "A non-collinear magnetic order, of which none was calculated, may be lower.", "r²SCAN can give a metal moments that are too large, or that the real one lacks, and can choose the wrong order."], "caution": "The crystal's structure or ground state is in some doubt; see the notes after the results.", "structure": {"cell": {"a": 4.793, "c": 7.778}, "sites": [["Mo", "1a", 0, 0, 0], ["Mn", "1b", "1/3", "2/3", 0.0697], ["Mn", "1b", "1/3", "2/3", 0.57], ["Mn", "3d", 0.1599, 0.8401, 0.3208], ["Mn", "3d", 0.5072, 0.4928, 0.8171], ["Ru", "1a", 0, 0, 0.6422], ["Ru", "1c", "2/3", "1/3", 0.1371], ["Ru", "1c", "2/3", "1/3", 0.4988]], "relaxed_in": "r²SCAN", "starting_structure": "a calculated one from the Alexandria database"}, "values": {"plasma_frequency_eV": 1.57, "rms_fermi_velocity_1e5_m_per_s": 1.24, "resistivity_times_mean_free_path_1e-16_ohm_m2": 28.0, "lowest_plasma_frequency_eV": 1.07, "highest_plasma_frequency_eV": 1.77, "resistivity_times_mean_free_path_along_best_axis_1e-16_ohm_m2": 22.6, "resistivity_times_mean_free_path_along_worst_axis_1e-16_ohm_m2": 53.2}, "ground_state": {"method": "r²SCAN", "program": "dft", "energy_above_hull_meV_per_atom": 217, "magnetic_order": "antiferromagnetic"}, "notes_on_the_results": {"notes": ["The plasma frequency is 1.77 eV in the ab plane and 1.07 along c, with a root mean square of 1.57. On their own k-mesh, these sums have 0.80 states per eV and atom at the Fermi level.", "The resistivity times λ is 22.6 × 10⁻¹⁶ Ω m² in the ab plane and 53.2 along c, with a harmonic mean of 28.0.", "The remaining notes are on the crystal's structure and ground state.", "In its magnetic order, a distortion strains the crystal by up to 0.8% and shifts atoms by up to 0.07 Å, which is averaged out in the structure that is given."]}, "run_times": {"this_property": ["r²SCAN single point with band energies, 31 runs (24 atoms, 288 k-points, spin-polarised): from 93 s (bands at 72 k-points) to 12 min (bands at 160 k-points) on 16 vCPUs, summing to 2.7 h.", "BoltzTraP2, band interpolation and Boltzmann transport, 4 runs (24 atoms, 24 bands): from 5 s (72 irreducible k-points) to 12 s (1,330 irreducible k-points) on 4 vCPUs (AMD EPYC), summing to 29 s.", "BoltzTraP2, band interpolation and Boltzmann transport (24 atoms, 24 bands, 3,724 irreducible k-points): 49 s on 32 vCPUs (AMD EPYC).", "Together these used 44 vCPU-hours."]}}